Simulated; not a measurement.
{"formula": "Fe3B7O13Cl", "space_group": "R3c", "property": "magnetic ground state among collinear orders", "method": {"name": "r²SCAN+U (U = 2.5 eV on Fe)", "program": "dft", "known_error": "On oxides and halides with a U in our tests, it told rightly whether a magnet has a net moment or is an antiferromagnet in 158 of 184, missed measured ordered moments by 0.3 μB on average, and gave an order to 10 of 11 that really have none. Its competing phases and elements may have used any of our builds. Put on one zero, their energies agreed within 0.13 meV per atom in nine of ten, but about one magnetic run in fifty ended in another state."}, "notes": ["The moments are spins alone, and a site's is that within a sphere whose radius is about 0.4 of its atom's shortest bond.", "A label such as O3 counts that element's sites, in the structure's order.", "In our tests on oxides, the gap in r²SCAN with a U missed measured ones by 0.5 eV on average, and was about as often too wide as too narrow.", "With a U, an order of the d orbitals can distort a crystal far more than it really does."], "caution": "Some of these results are doubtful; see the notes after them.", "structure": {"cell": {"a": 8.64, "c": 21.052}, "sites": [["Fe", "18b", 0.0382, 0.5184, 0], ["B", "6a", 0, 0, 0.1095], ["B", "18b", 0.0051, 0.501, 0.2558], ["B", "18b", 0.0997, 0.2023, 0.4773], ["O", "6a", 0, 0, 0.493], ["O", "18b", 0.0009, 0.1592, 0.6121], ["O", "18b", 0.0231, 0.2246, 0.9185], ["O", "18b", 0.0304, 0.4443, 0.6943], ["O", "18b", 0.0752, 0.3786, 0.1354], ["Cl", "6a", 0, 0, 0.2738]], "relaxed_in": "r²SCAN+U (U = 2.5 eV on Fe)", "starting_structure": "a calculated one from the Materials Cloud three-dimensional crystals database, as copied in the data set Massive Atomic Diversity"}, "values": {"magnetic_order": "antiferromagnetic", "kind_of_order_is_decided_in_this_method": true, "net_moment_μB_per_formula_unit": 0.0, "site_moments_μB": {"Fe": [3.42, -3.42], "O3": [0.03, -0.03], "Cl": [0.07, -0.07]}, "list_of_orders": [{"order": "the ground state's order (spins opposed in none of the Fe–Fe pairs at 3.82 Å, all at 4.33 Å and all at 6.10 Å)", "energy_meV_per_magnetic_atom": -2.7}, {"order": "spins opposed in 2/3 of the Fe–Fe pairs at 3.82 Å, 1/3 at 4.33 Å and all at 6.10 Å", "energy_meV_per_magnetic_atom": -2.5}, {"order": "spins opposed in 1/3 of the Fe–Fe pairs at 3.82 Å, 2/3 at 4.33 Å and 2/3 at 6.10 Å", "energy_meV_per_magnetic_atom": -1.7}, {"order": "spins opposed in 2/3 of the Fe–Fe pairs at 3.82 Å, 1/3 at 4.33 Å and 2/3 at 6.10 Å", "energy_meV_per_magnetic_atom": -1.7}, {"order": "parallel spins", "energy_meV_per_magnetic_atom": 0}]}, "ground_state": {"method": "r²SCAN+U", "program": "dft", "energy_above_hull_meV_per_atom": 0}, "notes_on_the_results": {"notes": ["By their coarse meshes of k-points, the list's energies can be several meV off.", "The crystal's relaxation moved far from the starting structure.", "The crystal's relaxation began in space group F-43c with 48 atoms in the primitive cell, and didn't keep that symmetry.", "Spins are parallel out to 3.82 Å, and opposed in all of the Fe–Fe pairs at 4.33 Å and in none at 4.81 Å. The spins form alternating (001) layers, 3.5 Å apart. In the usual cubic axes of the undistorted crystal, they are (111) layers.", "This is the lowest state found from 15 collinear starts. The list's distances and energies, per Fe, are from rougher runs with fewer k-points, on the structure relaxed from parallel spins. With the full k-points, and relaxed only where that promised a gain, this state lies 2.7 meV per Fe below parallel spins. Relaxing this order promised next to no gain, so its structure is the one to which the parallel start relaxed. The list leaves out further states, from −1.4 up.", "The electrons with a U may settle in several states, and this is the lowest that a search found in this cell. The orbitals with a U have less symmetry than the starting structure, and the atoms were free to follow. A run that starts from free atoms' orbitals, with high parallel spins, ends instead in another insulating state. That lies 13 meV per atom above the lowest state that a search of the orbitals finds, with both on a starting guess that a learned potential had relaxed and DFT hadn't."]}}